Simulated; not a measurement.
{"formula": "Y4AgTe3", "space_group": "Cmmm", "property": "optical response and colour of a metal", "method": {"name": "r²SCAN+rVV10", "program": "dft", "known_error": "In our tests on 21 metals, its reflectance near 633 nm missed the measured one by 4 percentage points in the median, but by 19 to 28 in copper, TiN and AuAl₂, and in an earlier test by 38 in VN."}, "notes": ["The spectrum is that of independent particles, without local fields or spin–orbit coupling. The free electrons' damping isn't calculated, but taken as 0.1 eV. The transitions between bands are smeared by 0.1 eV, and their lifetimes, which would smooth peaks and dips, are left out.", "A reflectance is a flat surface's at normal incidence, and the colour is that of its mirror reflection in daylight. They and ε are means over polarisations. The film is free-standing and has that mean ε, and the sunlight is AM1.5G. The sphere is far smaller than the wavelength, and a value for a range is a mean over photon energy. The dip is the lowest clear local minimum from 390 to 750 nm, and its place is only rough.", "The lowest plasmon is taken as the first energy at which ε₁ rises through zero with an ε₂ under 2, or under 5 if that zero is sharp. The strongest peak of energy loss can lie far higher. Over 8 eV ε₁ often grazes zero, so the plasmon can be many eV wide, and another zero could have counted. Its energy hasn't been tested against measurement."], "values": {"unscreened_plasma_energy_of_free_electrons_eV": 2.91, "least_unscreened_plasma_energy_over_polarisations_eV": 2.59, "polarisation_of_plasmon_and_onset": "along a", "lowest_plasmon_eV": 14.6, "interband_onset_eV": null, "reflectance_percent": {"450 nm": 25, "550 nm": 30, "633 nm": 36, "650 nm": 37}, "permittivity_at_633_nm": {"ε1": 0.66, "ε2": 7.8}, "dip_in_reflectance": {"wavelength_nm": 390, "reflectance_percent": 25}, "interband_ε2": {"0.5 eV": 34, "0.75 eV": 30, "1 eV": 21, "1.25 eV": 14, "1.5 eV": 11, "2 eV": 7.7, "3 eV": 5.8, "5 eV": 8.3}, "colour_CIELAB": {"L*": 63, "a*": 4, "b*": 8, "C*": 9}, "sunlight_absorbed_by_an_opaque_piece_percent": 55, "daylight_through_a_10_nm_film_percent": 53, "width_of_hyperbolic_range_eV": 0.0, "absorption_of_a_small_sphere_in_water_um2_per_um3": {"400 to 700 nm": 22, "700 to 1350 nm": 11}, "mean_interband_ε2_from_800_to_2500_nm": 21}, "structure": {"cell": {"a": 8.852, "b": 12.23, "c": 4.195}, "sites": [["Ag", "2a", 0, 0, 0], ["Y", "4h", 0.2328, 0, 0.5], ["Y", "4i", 0, 0.2422, 0], ["Te", "2b", 0.5, 0, 0], ["Te", "4f", 0.25, 0.25, 0.5]], "relaxed_in": "r²SCAN+rVV10", "starting_structure": "a calculated one from the Alexandria database"}, "ground_state": {"method": "r²SCAN+rVV10", "program": "dft", "energy_above_hull_meV_per_atom": 36, "magnetic_order": "none"}, "notes_on_the_results": {"notes": ["The free electrons' plasma energy is 2.91 eV (3.2 along a, 2.6 along b and 2.9 along c). The plasmon is given for light polarised along a, where the crystal conducts best. That polarisation's ε₁ first rises through zero at 1.83 eV, but with an ε₂ of 8.5 that is too damped to count as a plasmon. The lowest zero that is sharp, or has little loss, is the plasmon at 14.60 eV.", "Up to 8 eV, the mean ε₂ of the transitions between bands has a local peak of 9.4 at 5.4 eV. For light polarised along a, the ε₂ of the transitions between bands is already over 1 at 0.3 eV, the lowest energy that is looked at, so no onset is given. A clear window, in which it stays under 1 just above the plasmon, is looked for only where the plasmon lies under 5 eV.", "At 633 nm, depending on the polarisation, it reflects 36% along a, 39% along b and 34% along c, a contrast of 5 points.", "Between 0.5 and 5 eV, a small sphere of it in water absorbs with its most prominent peak at 2.20 eV, where its cross-section for each volume is 24 μm² per μm³ and ε is 0.72 + 6.4i for the polarisation that absorbs most. By 5 eV that cross-section has risen further, to 37. The sphere's plasmon needs ε₁ near −3.5 and a small ε₂.", "From 0.59 eV to 0.86 eV, ε₁ is negative for one polarisation and positive for another, and that is the widest of several such stretches. But to count as hyperbolic it has to be larger in size than ε₂ in both, and no such range is 0.05 eV wide. Within that stretch it comes nearest at 0.72 eV, where ε is −22 + 26i along a, 3.7 + 29i along b and −1.7 + 43i along c."]}, "run_times": {"this_property": ["r²SCAN+rVV10 single point with independent-particle optics (8 atoms, 288 k-points, 144-point k-mesh for the optics, 138 bands, k·p interpolation between the k-points): 2.2 min on 4 vCPUs (Intel Xeon)."]}}